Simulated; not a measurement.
{"material": "Yb on GaAs(001)", "family": "semiconductors under one contact", "design": {"semiconductor": "GaAs", "face": "(001)", "contact": "Yb"}, "name": "Yb on GaAs(001)", "semiconductor": "GaAs", "semiconductor_face": "(001)", "contact": "Yb", "contact_structure": "fcc", "contact_space_group": "Fm-3m", "spin": "none, so any magnetic order is left out", "terminating_element": null, "segregated_element": null, "method": "Periodic cells of alternating semiconductor and contact, each with two interfaces and its own orientation of the contact, which takes the strain. The learned potential PET-MAD chose each cell's endings and arrangement. The DFT code then relaxed all but the semiconductor's middle in r²SCAN (PAW, 480 eV). A barrier joins r²SCAN's Fermi level to the bulk's HSE06 band edges through the electrostatic potential in that middle, with spin–orbit coupling in the valence edge. It and the interface energy are means of the cell's two interfaces. The interface energy is against the bulk semiconductor and the strained contact, whose strain energy is the learned potential's, at the chemical potentials given, which are in the middle of any range that is left free, and against the pure element for any added atoms. That with no reservoir has each cell at the potentials that favour it least, of those that the two crystals allow. A relaxation has settled once its forces are under 0.12 eV/Å and the next step promises under 0.03 eV, or once they are under 0.35 eV/Å and two steps have gained under 0.03 eV.", "check_against_measurements": {"summary": "The calculated electron barriers were compared with 84 published values, for cleanly laid metals and a few silicides on 16 semiconductors, and their difference between two semiconductors under one contact was 0.42 eV off (root mean square), or 0.38 eV without two partly finished cases. Diamond, SiC, GaN and ZnO were then set aside, as their barriers had been 0.6 to 1.2 eV off in separate checks of changing the contact, and on the other eleven it was 0.30 eV off, against 0.58 eV for predicting none, with barriers that were 0.16 eV too low on average, and nearly 0.4 eV on ZnS, ZnTe and CdTe. The difference between two contacts on one III–V crystal was worse than predicting none, and so was that between two nitrides or other such compounds on Si or Ge. On Ge, counting a later comparison, six of the seven contacts that were calculated under 0.35 eV measure 0.49 to 0.60. The ordered alloys, InAs, GaSb, AlSb, AlP, BP, BAs, BeTe, CdSe, the polar faces of CdS, compound contacts on any of these but Si and Ge, hole barriers, interface energies and the effect of changing the face are unchecked.", "properties": {"electron barrier": {"bar": "missed, with an error in a change of 0.42 eV, against a bar of 0.40 and 1.50 for predicting no change, once two partly finished cases are counted", "least_change_taken_as_resolved": "0.45 eV"}}, "failed": {"a barrier's change between two contacts on one III–V crystal": "an error in a change of 0.22 eV, against a bar of 0.40 and 0.17 for predicting no change", "a barrier's change between two nitrides or other such compounds on Si or Ge": "an error in a change of 0.36 eV, against a bar of 0.40 and 0.26 for predicting no change"}}, "electron_barrier_eV": 0.04, "hole_barrier_eV": 1.18, "hse06_band_gap_eV": 1.23, "values_are": "means over the cells", "cells_without_a_result": 0, "barrier_standard_error_eV": 0.27, "barrier_standard_error_is": "from the difference between a cell's two interfaces", "chemical_potentials_against_the_elements_eV": {"Ga": -0.45, "As": -0.45, "Yb": 0.0}, "cells": [{"contact_face": "(100)", "contact_strains_percent": [-2.5, -2.5], "area_angstrom2": 64.3, "formula": "As37Ga31Yb23", "electron_barrier_eV": 0.04, "hole_barrier_eV": 1.18, "rough_electron_barriers_at_the_semiconductors_upper_and_lower_faces_from_the_field_in_its_middle_eV": [0.31, -0.23], "k_mesh": [4, 4, 1], "largest_force_eV_per_angstrom": 0.078, "relaxation_settled": true, "thickest_mixed_layer_angstrom": 4.9, "contact_atoms": 23, "contact_atoms_over_3.6_angstrom_from_the_semiconductors": 0, "structure_from_the_learned_potential": {"lattice_angstrom": [[8.019, 0.0, 0.0], [0.0, 8.019, 0.0], [1.516, 0.411, 36.07]], "species": ["As", "As", "Yb", "Yb", "Yb", "Yb", "As", "As", "As", "Yb", "Yb", "Yb", "Yb", "Ga", "Ga", "Ga", "Ga", "As", "As", "As", "As", "Ga", "Ga", "Ga", "Ga", "As", "As", "As", "As", "Ga", "Ga", "Ga", "Ga", "As", "As", "As", "As", "Ga", "Ga", "Ga", "Ga", "As", "As", "As", "As", "Ga", "Ga", "Ga", "Ga", "As", "As", "As", "As", "Ga", "Ga", "Ga", "Ga", "As", "As", "As", "As", "Ga", "Ga", "Ga", "Ga", "As", "As", "As", "As", "Yb", "Ga", "Ga", "Ga", "As", "Yb", "Yb", "Yb", "Yb", "As", "As", "As", "Yb", "Yb", "Yb", "Yb", "Yb", "Yb", "Yb", "Yb", "Yb", "Yb"], "cartesian_positions_angstrom": [[1.018, 0.403, -16.096], [2.749, 4.542, -15.624], [5.412, 6.297, -14.977], [3.715, 1.745, -14.912], [7.95, 2.802, -14.529], [1.313, 6.583, -13.822], [6.04, 2.064, -12.348], [6.497, 6.024, -12.256], [1.892, 1.854, -12.303], [3.936, 4.157, -12.271], [4.156, 7.974, -11.764], [8.019, 3.936, -10.898], [7.935, 0.149, -10.825], [2.486, 5.982, -10.233], [5.248, 2.103, -9.9], [2.72, 2.027, -9.869], [5.22, 5.924, -9.861], [2.068, 7.961, -8.62], [2.062, 4.053, -8.595], [5.944, -0.0, -8.597], [6.018, 4.004, -8.528], [0.01, 8.007, -7.15], [0.055, 4.006, -7.091], [3.996, 8.013, -7.062], [4.011, 4.02, -7.054], [4.011, 6.018, -5.666], [4.003, 2.004, -5.678], [8.021, 6.02, -5.71], [8.025, 1.985, -5.718], [6.015, 2.005, -4.253], [6.015, 6.015, -4.253], [2.005, 2.005, -4.253], [2.005, 6.015, -4.253], [6.015, 4.01, -2.835], [6.015, 0.0, -2.835], [2.005, 4.01, -2.835], [2.005, 0.0, -2.835], [0.0, 0.0, -1.418], [0.0, 4.01, -1.418], [4.01, 0.0, -1.418], [4.01, 4.01, -1.418], [0.0, 2.005, 0.0], [0.0, 6.015, 0.0], [4.01, 2.005, 0.0], [4.01, 6.015, 0.0], [2.005, 6.015, 1.418], [2.005, 2.005, 1.418], [6.015, 6.015, 1.418], [6.015, 2.005, 1.418], [2.005, 0.0, 2.835], [2.005, 4.01, 2.835], [6.015, 0.0, 2.835], [6.015, 4.01, 2.835], [4.01, 4.01, 4.253], [4.01, 0.0, 4.253], [8.019, 4.01, 4.253], [8.019, 0.0, 4.253], [4.007, 6.04, 5.666], [4.01, 1.979, 5.698], [8.017, 6.058, 5.729], [8.022, 1.968, 5.661], [6.042, 1.958, 7.079], [1.981, 1.967, 7.086], [5.944, 6.016, 7.105], [2.07, 6.023, 7.107], [6.156, 3.947, 8.481], [1.88, 3.958, 8.492], [5.973, 0.063, 8.788], [2.039, 0.07, 8.793], [8.008, 5.874, 9.511], [4.024, 3.852, 9.514], [8.011, 1.305, 9.882], [4.014, 1.295, 9.944], [4.025, 5.301, 11.568], [1.903, 3.193, 11.664], [6.156, 3.217, 11.708], [1.986, 7.405, 11.942], [6.018, 7.461, 11.964], [8.018, 5.311, 12.618], [3.995, 1.356, 12.815], [0.047, 1.236, 13.571], [4.124, 5.203, 14.69], [0.772, 3.688, 15.156], [7.444, 6.827, 15.295], [5.703, 1.9, 15.251], [2.479, 0.552, 15.314], [4.791, 7.632, 18.246], [1.698, 6.092, 18.519], [6.507, 4.458, 18.186], [3.282, 3.011, 18.063], [0.038, 1.255, 18.365]]}, "structure_relaxed_in_r2scan": {"lattice_angstrom": [[8.019, 0.0, 0.0], [0.0, 8.019, 0.0], [1.7, 0.305, 34.69]], "species": ["As", "As", "Yb", "Yb", "Yb", "Yb", "As", "As", "As", "Yb", "Yb", "Yb", "Yb", "Ga", "Ga", "Ga", "Ga", "As", "As", "As", "As", "Ga", "Ga", "Ga", "Ga", "As", "As", "As", "As", "Ga", "Ga", "Ga", "Ga", "As", "As", "As", "As", "Ga", "Ga", "Ga", "Ga", "As", "As", "As", "As", "Ga", "Ga", "Ga", "Ga", "As", "As", "As", "As", "Ga", "Ga", "Ga", "Ga", "As", "As", "As", "As", "Ga", "Ga", "Ga", "Ga", "As", "As", "As", "As", "Yb", "Ga", "Ga", "Ga", "As", "Yb", "Yb", "Yb", "Yb", "As", "As", "As", "Yb", "Yb", "Yb", "Yb", "Yb", "Yb", "Yb", "Yb", "Yb", "Yb"], "cartesian_positions_angstrom": [[0.67, 0.433, -15.569], [2.341, 4.535, -15.252], [6.02, 7.475, -14.376], [3.414, 1.772, -14.519], [7.849, 3.038, -14.201], [1.54, 6.665, -13.467], [5.927, 2.005, -12.314], [6.837, 5.9, -12.202], [1.801, 1.954, -12.108], [4.237, 4.48, -12.686], [4.024, 8.062, -11.509], [7.982, 3.813, -10.696], [7.869, 0.185, -10.779], [2.457, 5.857, -10.423], [5.262, 2.091, -9.836], [2.697, 2.081, -9.777], [5.296, 5.848, -10.016], [2.074, 7.9, -8.686], [2.049, 4.109, -8.552], [5.926, -0.082, -8.612], [6.001, 4.02, -8.478], [0.023, 7.97, -7.21], [0.044, 3.99, -7.072], [3.969, 7.983, -7.098], [3.994, 4.022, -7.028], [4.01, 6.022, -5.644], [4.004, 1.981, -5.681], [8.021, 6.017, -5.696], [8.027, 1.95, -5.722], [6.015, 2.005, -4.253], [6.015, 6.015, -4.253], [2.005, 2.005, -4.253], [2.005, 6.015, -4.253], [6.015, 4.01, -2.835], [6.015, 0.0, -2.835], [2.005, 4.01, -2.835], [2.005, 0.0, -2.835], [0.0, 0.0, -1.418], [0.0, 4.01, -1.418], [4.01, 0.0, -1.418], [4.01, 4.01, -1.418], [0.0, 2.005, 0.0], [0.0, 6.015, 0.0], [4.01, 2.005, 0.0], [4.01, 6.015, 0.0], [2.005, 6.015, 1.418], [2.005, 2.005, 1.418], [6.015, 6.015, 1.418], [6.015, 2.005, 1.418], [2.005, 0.0, 2.835], [2.005, 4.01, 2.835], [6.015, 0.0, 2.835], [6.015, 4.01, 2.835], [4.01, 4.01, 4.253], [4.01, 0.0, 4.253], [8.019, 4.01, 4.253], [8.019, 0.0, 4.253], [4.009, 6.029, 5.657], [4.009, 1.995, 5.681], [8.019, 6.041, 5.708], [8.019, 1.979, 5.649], [6.043, 1.977, 7.092], [1.974, 1.98, 7.094], [5.94, 6.033, 7.124], [2.076, 6.032, 7.125], [6.165, 3.967, 8.505], [1.851, 3.97, 8.506], [5.986, 0.074, 8.716], [2.032, 0.073, 8.713], [8.013, 5.9, 9.393], [4.008, 3.778, 9.53], [8.026, 0.878, 10.153], [4.004, 1.196, 9.963], [4.004, 5.139, 11.665], [1.873, 3.106, 11.533], [6.173, 3.14, 11.539], [1.956, 7.239, 11.79], [6.028, 7.302, 11.783], [7.991, 5.219, 12.362], [3.984, 1.138, 12.526], [-0.009, 1.197, 13.424], [4.104, 5.3, 14.559], [0.658, 3.7, 14.778], [7.467, 6.786, 14.934], [5.599, 1.821, 14.862], [2.424, 0.568, 14.9], [4.86, 7.548, 17.803], [1.772, 6.096, 17.743], [6.507, 4.505, 17.814], [3.268, 2.927, 17.379], [0.033, 1.396, 17.444]]}}], "run_times": ["structure search with the learned potential PET-MAD (91 atoms): 389 s on 16 vCPUs (AMD EPYC).", "r²SCAN relaxation (91 atoms): 3,020 s on 16 vCPUs (Intel Xeon).", "r²SCAN single point (91 atoms): 1,610 s on 16 vCPUs (AMD EPYC)."]}